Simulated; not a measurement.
{"material": "amorphous Ge₀.₉Al₀.₁O₁.₉₅ on 4H-SiC", "family": "amorphous insulators on GaN and silicon carbide", "design": {"channel": "4H-SiC", "host": "Ge", "guest": "Al", "share": 0.1, "nitrogen": 0}, "what": "one periodic stack of amorphous Ge₀.₉Al₀.₁O₁.₉₅ and 4H-SiC(0001), with two interfaces", "formula": "Al4C120Ge33H24O84Si120", "method": "Quenched from the melt with the learned potential PET-MAD, and partly relaxed in r²SCAN with the channel's inner planes held. The barriers use this stack's line-up, HSE06 edges for the channel, and dielectric-dependent PBE0 edges for the vibrating glass. The channel is two mirrored halves, whose backs are capped with hydrogen and face each other across a gap.", "check_against_measurements": {"summary": "Barriers for holes were compared with 18 photoemission values from three groups, mostly of simple oxides on GaN. A change of insulator within one group's values was 0.63 eV off, against 1.03 eV for predicting no change, but among the metal oxides alone it was hardly better than predicting no change. Barriers for electrons failed the same check (1.6 eV off, no better than no change), and oxynitrides, the interface's own dipole and the other properties are unchecked.", "properties": {"barrier for holes": {"bar": "missed, with an error in a change of 0.63 eV, where 0.5 was allowed and predicting no change gives 1.03", "least_change_taken_as_resolved": "0.65 eV"}}, "failed": {"barrier for electrons": "an error in a change of 1.63 eV, against a bar of 0.50 and 1.60 for predicting no change"}}, "caveats": ["The hybrid's gaps of these glasses can miss those of real films by about 2 eV either way. Silica's is 9.9 eV against a measured 8.9 (Afanas'ev and Stesmans, 2000), and MgO's barriers on GaN are 2.3 eV for holes and 0.1 for electrons, against a measured 1.2 and 2.8 (Supardan and colleagues, 2019)."], "caution": "Some of these results are doubtful; see the notes after them.", "quench_ps": 14.1, "barriers_ev": {"electrons": -0.878, "holes": 4.495}, "r2scan_gap_at_one_k_point_ev": 0.573, "largest_force_left_ev_angstrom": 0.031, "structure_from_learned_potential": {"lattice_angstrom": [[9.228, 5.328, 0.0], [-9.228, 5.328, 0.0], [0.0, 0.0, 49.004]], "sites_fractional": [["Si", 0.0019, 0.5096, 0.5596], ["Si", 0.1724, 0.8431, 0.5617], ["Si", 0.9995, 0.0007, 0.5582], ["Si", 0.1632, 0.3264, 0.5612], ["Si", 0.3364, 0.6705, 0.5589], ["Si", 0.3374, 0.1693, 0.5586], ["Si", 0.4983, 0.5024, 0.5585], ["Si", 0.6681, 0.8369, 0.5579], ["Si", 0.5001, 0.0028, 0.5578], ["Si", 0.6659, 0.3407, 0.5603], ["Si", 0.8317, 0.6691, 0.5598], ["Si", 0.8333, 0.1729, 0.559], ["C", 0.1699, 0.6734, 0.5474], ["C", 0.3348, 0.0024, 0.5455], ["C", 0.1676, 0.167, 0.546], ["C", 0.329, 0.4984, 0.5476], ["C", 0.5013, 0.8359, 0.5451], ["C", 0.5013, 0.3378, 0.5458], ["C", 0.6667, 0.6694, 0.5459], ["C", 0.8336, 0.005, 0.546], ["C", 0.6664, 0.1729, 0.5469], ["C", 0.8335, 0.5033, 0.5465], ["C", 0.0004, 0.8331, 0.5472], ["C", 0.0025, 0.3392, 0.5476], ["Si", 0.1672, 0.6684, 0.5085], ["Si", 0.333, 0.9998, 0.5077], ["Si", 0.167, 0.167, 0.5079], ["Si", 0.3319, 0.499, 0.5084], ["Si", 0.4999, 0.8335, 0.5074], ["Si", 0.5005, 0.334, 0.5078], ["Si", 0.6669, 0.667, 0.5078], ["Si", 0.8333, 0.0009, 0.5078], ["Si", 0.6664, 0.1682, 0.5081], ["Si", 0.8331, 0.5004, 0.5081], ["Si", 0.0002, 0.8328, 0.5084], ["Si", 0.0009, 0.3346, 0.5085], ["C", 0.1667, 0.5, 0.4951], ["C", 0.3333, 0.8333, 0.4951], ["C", 0.1667, 1.0, 0.4951], ["C", 0.3333, 0.3333, 0.4951], ["C", 0.5, 0.6667, 0.4951], ["C", 0.5, 0.1667, 0.4951], ["C", 0.6667, 0.5, 0.4951], ["C", 0.8333, 0.8333, 0.4951], ["C", 0.6667, 1.0, 0.4951], ["C", 0.8333, 0.3333, 0.4951], ["C", 0.0, 0.6667, 0.4951], ["C", 0.0, 0.1667, 0.4951], ["Si", 0.1667, 0.5, 0.4565], ["Si", 0.3333, 0.8333, 0.4565], ["Si", 0.1667, 1.0, 0.4565], ["Si", 0.3333, 0.3333, 0.4565], ["Si", 0.5, 0.6667, 0.4565], ["Si", 0.5, 0.1667, 0.4565], ["Si", 0.6667, 0.5, 0.4565], ["Si", 0.8333, 0.8333, 0.4565], ["Si", 0.6667, 1.0, 0.4565], ["Si", 0.8333, 0.3333, 0.4565], ["Si", 0.0, 0.6667, 0.4565], ["Si", 0.0, 0.1667, 0.4565], ["C", 0.1667, 0.6667, 0.4436], ["C", 0.3333, 0.0, 0.4436], ["C", 0.1667, 0.1667, 0.4436], ["C", 0.3333, 0.5, 0.4436], ["C", 0.5, 0.8333, 0.4436], ["C", 0.5, 0.3333, 0.4436], ["C", 0.6667, 0.6667, 0.4436], ["C", 0.8333, 0.0, 0.4436], ["C", 0.6667, 0.1667, 0.4436], ["C", 0.8333, 0.5, 0.4436], ["C", 0.0, 0.8333, 0.4436], ["C", 0.0, 0.3333, 0.4436], ["Si", 0.1667, 0.6667, 0.4051], ["Si", 0.3333, 0.0, 0.4051], ["Si", 0.1667, 0.1667, 0.4051], ["Si", 0.3333, 0.5, 0.4051], ["Si", 0.5, 0.8333, 0.4051], ["Si", 0.5, 0.3333, 0.4051], ["Si", 0.6667, 0.6667, 0.4051], ["Si", 0.8333, 0.0, 0.4051], ["Si", 0.6667, 0.1667, 0.4051], ["Si", 0.8333, 0.5, 0.4051], ["Si", 0.0, 0.8333, 0.4051], ["Si", 0.0, 0.3333, 0.4051], ["C", 1.0, 0.5, 0.3923], ["C", 0.1667, 0.8333, 0.3923], ["C", 0.0, 0.0, 0.3923], ["C", 0.1667, 0.3333, 0.3923], ["C", 0.3333, 0.6667, 0.3923], ["C", 0.3333, 0.1667, 0.3923], ["C", 0.5, 0.5, 0.3923], ["C", 0.6667, 0.8333, 0.3923], ["C", 0.5, 1.0, 0.3923], ["C", 0.6667, 0.3333, 0.3923], ["C", 0.8333, 0.6667, 0.3923], ["C", 0.8333, 0.1667, 0.3923], ["Si", 1.0, 0.5, 0.3537], ["Si", 0.1667, 0.8333, 0.3537], ["Si", 0.0, 0.0, 0.3537], ["Si", 0.1667, 0.3333, 0.3537], ["Si", 0.3333, 0.6667, 0.3537], ["Si", 0.3333, 0.1667, 0.3537], ["Si", 0.5, 0.5, 0.3537], ["Si", 0.6667, 0.8333, 0.3537], ["Si", 0.5, 1.0, 0.3537], ["Si", 0.6667, 0.3333, 0.3537], ["Si", 0.8333, 0.6667, 0.3537], ["Si", 0.8333, 0.1667, 0.3537], ["C", 0.1667, 0.6667, 0.3408], ["C", 0.3333, 0.0, 0.3408], ["C", 0.1667, 0.1667, 0.3408], ["C", 0.3333, 0.5, 0.3408], ["C", 0.5, 0.8333, 0.3408], ["C", 0.5, 0.3333, 0.3408], ["C", 0.6667, 0.6667, 0.3408], ["C", 0.8333, 0.0, 0.3408], ["C", 0.6667, 0.1667, 0.3408], ["C", 0.8333, 0.5, 0.3408], ["C", 0.0, 0.8333, 0.3408], ["C", 0.0, 0.3333, 0.3408], ["H", 0.1667, 0.6667, 0.319], ["H", 0.3333, 0.0, 0.319], ["H", 0.1667, 0.1667, 0.319], ["H", 0.3333, 0.5, 0.319], ["H", 0.5, 0.8333, 0.319], ["H", 0.5, 0.3333, 0.319], ["H", 0.6667, 0.6667, 0.319], ["H", 0.8333, 0.0, 0.319], ["H", 0.6667, 0.1667, 0.319], ["H", 0.8333, 0.5, 0.319], ["H", 0.0, 0.8333, 0.319], ["H", 0.0, 0.3333, 0.319], ["Si", 0.0005, 0.4946, 0.9977], ["Si", 0.166, 0.8407, 0.9978], ["Si", 0.0032, 0.0068, 0.0005], ["Si", 0.1729, 0.3339, 0.0008], ["Si", 0.3375, 0.6681, 0.9987], ["Si", 0.3415, 0.171, 0.0004], ["Si", 0.5024, 0.5098, 0.9993], ["Si", 0.6701, 0.8363, 0.0009], ["Si", 0.4958, 0.9944, 0.9996], ["Si", 0.665, 0.3345, 0.9993], ["Si", 0.8341, 0.6701, 0.0009], ["Si", 0.8318, 0.1672, 0.0005], ["C", 0.1667, 0.6691, 0.0095], ["C", 0.3332, 0.0002, 0.0127], ["C", 0.1723, 0.1681, 0.0134], ["C", 0.3343, 0.5027, 0.0132], ["C", 0.5011, 0.8332, 0.0133], ["C", 0.503, 0.3409, 0.0125], ["C", 0.6687, 0.6698, 0.0138], ["C", 0.835, 0.0029, 0.0131], ["C", 0.6632, 0.1658, 0.0123], ["C", 0.8355, 0.4999, 0.0116], ["C", 0.0017, 0.8378, 0.0126], ["C", 0.0023, 0.3326, 0.0128], ["Si", 0.1666, 0.6671, 0.05], ["Si", 0.3329, 0.9996, 0.0511], ["Si", 0.1678, 0.1668, 0.0516], ["Si", 0.3337, 0.5007, 0.0513], ["Si", 0.5, 0.8331, 0.0513], ["Si", 0.5006, 0.3351, 0.0511], ["Si", 0.6666, 0.6669, 0.0516], ["Si", 0.8335, 0.0004, 0.0515], ["Si", 0.6656, 0.1663, 0.051], ["Si", 0.8338, 0.4996, 0.0507], ["Si", 0.0008, 0.8344, 0.0512], ["Si", 0.0005, 0.3335, 0.0512], ["C", 0.1667, 0.5, 0.0641], ["C", 0.3333, 0.8333, 0.0641], ["C", 0.1667, 1.0, 0.0641], ["C", 0.3333, 0.3333, 0.0641], ["C", 0.5, 0.6667, 0.0641], ["C", 0.5, 0.1667, 0.0641], ["C", 0.6667, 0.5, 0.0641], ["C", 0.8333, 0.8333, 0.0641], ["C", 0.6667, 1.0, 0.0641], ["C", 0.8333, 0.3333, 0.0641], ["C", 0.0, 0.6667, 0.0641], ["C", 0.0, 0.1667, 0.0641], ["Si", 0.1667, 0.5, 0.1028], ["Si", 0.3333, 0.8333, 0.1028], ["Si", 0.1667, 1.0, 0.1028], ["Si", 0.3333, 0.3333, 0.1028], ["Si", 0.5, 0.6667, 0.1028], ["Si", 0.5, 0.1667, 0.1028], ["Si", 0.6667, 0.5, 0.1028], ["Si", 0.8333, 0.8333, 0.1028], ["Si", 0.6667, 1.0, 0.1028], ["Si", 0.8333, 0.3333, 0.1028], ["Si", 0.0, 0.6667, 0.1028], ["Si", 0.0, 0.1667, 0.1028], ["C", 0.1667, 0.6667, 0.1156], ["C", 0.3333, 0.0, 0.1156], ["C", 0.1667, 0.1667, 0.1156], ["C", 0.3333, 0.5, 0.1156], ["C", 0.5, 0.8333, 0.1156], ["C", 0.5, 0.3333, 0.1156], ["C", 0.6667, 0.6667, 0.1156], ["C", 0.8333, 0.0, 0.1156], ["C", 0.6667, 0.1667, 0.1156], ["C", 0.8333, 0.5, 0.1156], ["C", 0.0, 0.8333, 0.1156], ["C", 0.0, 0.3333, 0.1156], ["Si", 0.1667, 0.6667, 0.1542], ["Si", 0.3333, 0.0, 0.1542], ["Si", 0.1667, 0.1667, 0.1542], ["Si", 0.3333, 0.5, 0.1542], ["Si", 0.5, 0.8333, 0.1542], ["Si", 0.5, 0.3333, 0.1542], ["Si", 0.6667, 0.6667, 0.1542], ["Si", 0.8333, 0.0, 0.1542], ["Si", 0.6667, 0.1667, 0.1542], ["Si", 0.8333, 0.5, 0.1542], ["Si", 0.0, 0.8333, 0.1542], ["Si", 0.0, 0.3333, 0.1542], ["C", 1.0, 0.5, 0.1669], ["C", 0.1667, 0.8333, 0.1669], ["C", 0.0, 0.0, 0.1669], ["C", 0.1667, 0.3333, 0.1669], ["C", 0.3333, 0.6667, 0.1669], ["C", 0.3333, 0.1667, 0.1669], ["C", 0.5, 0.5, 0.1669], ["C", 0.6667, 0.8333, 0.1669], ["C", 0.5, 1.0, 0.1669], ["C", 0.6667, 0.3333, 0.1669], ["C", 0.8333, 0.6667, 0.1669], ["C", 0.8333, 0.1667, 0.1669], ["Si", 1.0, 0.5, 0.2055], ["Si", 0.1667, 0.8333, 0.2055], ["Si", 0.0, 0.0, 0.2055], ["Si", 0.1667, 0.3333, 0.2055], ["Si", 0.3333, 0.6667, 0.2055], ["Si", 0.3333, 0.1667, 0.2055], ["Si", 0.5, 0.5, 0.2055], ["Si", 0.6667, 0.8333, 0.2055], ["Si", 0.5, 1.0, 0.2055], ["Si", 0.6667, 0.3333, 0.2055], ["Si", 0.8333, 0.6667, 0.2055], ["Si", 0.8333, 0.1667, 0.2055], ["C", 0.1667, 0.6667, 0.2184], ["C", 0.3333, 0.0, 0.2184], ["C", 0.1667, 0.1667, 0.2184], ["C", 0.3333, 0.5, 0.2184], ["C", 0.5, 0.8333, 0.2184], ["C", 0.5, 0.3333, 0.2184], ["C", 0.6667, 0.6667, 0.2184], ["C", 0.8333, 0.0, 0.2184], ["C", 0.6667, 0.1667, 0.2184], ["C", 0.8333, 0.5, 0.2184], ["C", 0.0, 0.8333, 0.2184], ["C", 0.0, 0.3333, 0.2184], ["H", 0.1667, 0.6667, 0.2402], ["H", 0.3333, 0.0, 0.2402], ["H", 0.1667, 0.1667, 0.2402], ["H", 0.3333, 0.5, 0.2402], ["H", 0.5, 0.8333, 0.2402], ["H", 0.5, 0.3333, 0.2402], ["H", 0.6667, 0.6667, 0.2402], ["H", 0.8333, 0.0, 0.2402], ["H", 0.6667, 0.1667, 0.2402], ["H", 0.8333, 0.5, 0.2402], ["H", 0.0, 0.8333, 0.2402], ["H", 0.0, 0.3333, 0.2402], ["Ge", 0.1464, 0.9328, 0.9328], ["Ge", 0.1032, 0.5581, 0.8559], ["O", 0.3619, 0.811, 0.6821], ["O", 0.0161, 0.3938, 0.6362], ["Ge", 0.9146, 0.3072, 0.9439], ["Ge", 0.6532, 0.5121, 0.6079], ["O", 0.4968, 0.0637, 0.8134], ["O", 0.5724, 0.8553, 0.8269], ["O", 0.164, 0.8593, 0.9642], ["Ge", 0.9139, 0.3003, 0.7664], ["O", 0.0089, 0.4202, 0.83], ["Ge", 0.3777, 0.502, 0.8539], ["O", 0.1288, 0.7319, 0.8565], ["O", 0.7164, 0.4744, 0.8824], ["O", 0.3527, 0.6841, 0.7862], ["O", 0.8343, 0.3483, 0.6913], ["O", 0.7445, 0.1395, 0.8478], ["O", 0.3584, 0.6714, 0.9657], ["Ge", 0.08, 0.1315, 0.6151], ["O", 0.8257, 0.165, 0.9673], ["Al", 0.4389, 0.4517, 0.7274], ["O", 0.4557, 0.5424, 0.8205], ["O", 0.5533, 0.8925, 0.6394], ["O", 0.6655, 0.7676, 0.6765], ["O", 0.3333, 0.0618, 0.7713], ["O", 0.1786, 0.0818, 0.6347], ["O", 0.2811, 0.5938, 0.8555], ["O", 0.9385, 0.5875, 0.6526], ["O", 0.9902, 0.9939, 0.5909], ["Ge", 0.526, 0.6997, 0.9489], ["O", 0.1475, 0.2959, 0.5945], ["O", 0.0123, 0.1383, 0.8358], ["O", 0.8114, 0.6589, 0.5934], ["O", 0.8489, 0.1979, 0.7952], ["Ge", 0.2808, 0.6443, 0.6659], ["O", 0.2023, 0.117, 0.9255], ["O", 0.6566, 0.3309, 0.9659], ["O", 0.6203, 0.5201, 0.7486], ["O", 0.8274, 0.1833, 0.5918], ["Ge", 0.836, 0.7027, 0.9338], ["O", 0.941, 0.1163, 0.6366], ["O", 0.2692, 0.3201, 0.8629], ["Ge", 0.5501, 0.5845, 0.6673], ["O", 0.5913, 0.0865, 0.6877], ["O", 0.672, 0.8378, 0.9675], ["Ge", 0.107, 0.1789, 0.9453], ["O", 0.8504, 0.4406, 0.7611], ["O", 0.3634, 0.5578, 0.7362], ["O", 0.1555, 0.669, 0.7493], ["O", 0.5155, 0.479, 0.6957], ["Ge", 0.5095, 0.8414, 0.6053], ["Ge", 0.5053, 0.7083, 0.8052], ["Al", 0.253, 0.8991, 0.8715], ["O", 0.9692, 0.8703, 0.9215], ["O", 0.6577, 0.7544, 0.7833], ["Al", 0.5871, 0.5043, 0.8991], ["O", 0.1883, 0.3285, 0.9677], ["O", 0.9968, 0.462, 0.8837], ["O", 0.5028, 0.5053, 0.5919], ["O", 0.5813, 0.2414, 0.7377], ["Ge", 0.3852, 0.1417, 0.7397], ["O", 0.6655, 0.3627, 0.5941], ["O", 0.508, 0.5366, 0.9663], ["Ge", 0.1817, 0.1545, 0.8461], ["O", 0.9358, 0.6227, 0.7111], ["O", 0.4975, 0.8097, 0.9223], ["Ge", 0.2495, 0.575, 0.7593], ["O", 0.3336, 0.2682, 0.7344], ["O", 0.2588, 0.8845, 0.9123], ["O", 0.0108, 0.0258, 0.9672], ["O", 0.5016, 0.9912, 0.5914], ["O", 0.387, 0.5717, 0.6558], ["O", 0.22, 0.6879, 0.6362], ["Ge", 0.442, 0.9337, 0.9315], ["Ge", 0.5585, 0.056, 0.6487], ["O", 0.788, 0.821, 0.7296], ["Ge", 0.7057, 0.8743, 0.7053], ["Ge", 0.4166, 0.1574, 0.8014], ["Ge", 0.8502, 0.462, 0.8995], ["O", 0.9963, 0.467, 0.9645], ["O", 0.9044, 0.7127, 0.7651], ["Ge", 0.5063, 0.2479, 0.9431], ["O", 0.5114, 0.5732, 0.8775], ["O", 0.6618, 0.663, 0.9228], ["Ge", 0.7403, 0.7115, 0.7582], ["O", 0.5089, 0.1142, 0.922], ["O", 0.0147, 0.2429, 0.9254], ["O", 0.6313, 0.5279, 0.6428], ["O", 0.7953, 0.3087, 0.9202], ["O", 0.5666, 0.887, 0.7242], ["O", 0.3486, 0.1671, 0.591], ["O", 0.5706, 0.3334, 0.7928], ["Ge", 0.8756, 0.2261, 0.6257], ["O", 0.1003, 0.398, 0.7641], ["O", 0.4752, 0.974, 0.9668], ["Ge", 0.5626, 0.0038, 0.8404], ["Ge", 0.4517, 0.9339, 0.7069], ["O", 0.6592, 0.8377, 0.5915], ["Ge", 0.6545, 0.3803, 0.7617], ["Ge", 0.7792, 0.1803, 0.704], ["O", 0.4911, 0.3626, 0.9212], ["Ge", 0.0435, 0.5632, 0.6265], ["O", 0.8236, 0.0515, 0.6931], ["O", 0.8356, 0.6821, 0.9685], ["O", 0.3579, 0.6851, 0.5924], ["Ge", 0.9648, 0.5273, 0.6843], ["O", 0.9969, 0.5358, 0.5926], ["O", 0.3597, 0.1741, 0.9672], ["Al", 0.2825, 0.0281, 0.6155], ["O", 0.3358, 0.9921, 0.7183], ["O", 0.2863, 0.1857, 0.8159], ["O", 0.7216, 0.2087, 0.6415], ["O", 0.9172, 0.6055, 0.9227], ["Ge", 0.9776, 0.6268, 0.7456], ["O", 0.8204, 0.189, 0.7389], ["O", 0.1878, 0.0179, 0.8638], ["O", 0.1335, 0.5367, 0.6877], ["Ge", 0.912, 0.2272, 0.8303], ["O", 0.4016, 0.0493, 0.6421], ["O", 0.1897, 0.8676, 0.5944], ["O", 0.4387, 0.9602, 0.8663]]}, "structure_after_r2scan": {"lattice_angstrom": [[9.228, 5.328, 0.0], [-9.228, 5.328, 0.0], [0.0, 0.0, 49.004]], "sites_fractional": [["Si", 0.9999, 0.5053, 0.5594], ["Si", 0.1709, 0.8398, 0.5615], ["Si", 0.9988, 0.998, 0.5581], ["Si", 0.1623, 0.3236, 0.5611], ["Si", 0.3339, 0.6664, 0.5587], ["Si", 0.3366, 0.1667, 0.5587], ["Si", 0.4971, 0.4998, 0.5583], ["Si", 0.6678, 0.8341, 0.5578], ["Si", 0.4989, 1.0, 0.5579], ["Si", 0.665, 0.3366, 0.5598], ["Si", 0.8306, 0.666, 0.5597], ["Si", 0.8317, 0.169, 0.5591], ["C", 0.168, 0.67, 0.5476], ["C", 0.3341, 1.0, 0.5457], ["C", 0.1671, 0.1646, 0.5462], ["C", 0.3278, 0.4956, 0.5476], ["C", 0.5001, 0.8332, 0.5454], ["C", 0.5002, 0.3352, 0.5459], ["C", 0.6659, 0.6669, 0.546], ["C", 0.8332, 0.0026, 0.5462], ["C", 0.6654, 0.1693, 0.547], ["C", 0.8327, 0.5006, 0.5465], ["C", 0.9993, 0.8306, 0.5473], ["C", 0.0009, 0.3359, 0.5479], ["Si", 0.1669, 0.6678, 0.5084], ["Si", 0.333, 0.9995, 0.5077], ["Si", 0.167, 0.1666, 0.5079], ["Si", 0.3316, 0.4984, 0.5082], ["Si", 0.4997, 0.8332, 0.5074], ["Si", 0.5002, 0.3335, 0.5077], ["Si", 0.6668, 0.6666, 0.5077], ["Si", 0.8332, 0.0006, 0.5077], ["Si", 0.6661, 0.1675, 0.508], ["Si", 0.833, 0.5, 0.508], ["Si", 0.0, 0.8322, 0.5083], ["Si", 0.0006, 0.334, 0.5084], ["C", 0.1667, 0.5, 0.4951], ["C", 0.3333, 0.8333, 0.4951], ["C", 0.1667, 1.0, 0.4951], ["C", 0.3333, 0.3333, 0.4951], ["C", 0.5, 0.6667, 0.4951], ["C", 0.5, 0.1667, 0.4951], ["C", 0.6667, 0.5, 0.4951], ["C", 0.8333, 0.8333, 0.4951], ["C", 0.6667, 1.0, 0.4951], ["C", 0.8333, 0.3333, 0.4951], ["C", 0.0, 0.6667, 0.4951], ["C", 0.0, 0.1667, 0.4951], ["Si", 0.1667, 0.5, 0.4565], ["Si", 0.3333, 0.8333, 0.4565], ["Si", 0.1667, 1.0, 0.4565], ["Si", 0.3333, 0.3333, 0.4565], ["Si", 0.5, 0.6667, 0.4565], ["Si", 0.5, 0.1667, 0.4565], ["Si", 0.6667, 0.5, 0.4565], ["Si", 0.8333, 0.8333, 0.4565], ["Si", 0.6667, 1.0, 0.4565], ["Si", 0.8333, 0.3333, 0.4565], ["Si", 0.0, 0.6667, 0.4565], ["Si", 0.0, 0.1667, 0.4565], ["C", 0.1667, 0.6667, 0.4436], ["C", 0.3333, 0.0, 0.4436], ["C", 0.1667, 0.1667, 0.4436], ["C", 0.3333, 0.5, 0.4436], ["C", 0.5, 0.8333, 0.4436], ["C", 0.5, 0.3333, 0.4436], ["C", 0.6667, 0.6667, 0.4436], ["C", 0.8333, 0.0, 0.4436], ["C", 0.6667, 0.1667, 0.4436], ["C", 0.8333, 0.5, 0.4436], ["C", 0.0, 0.8333, 0.4436], ["C", 0.0, 0.3333, 0.4436], ["Si", 0.1667, 0.6667, 0.4051], ["Si", 0.3333, 0.0, 0.4051], ["Si", 0.1667, 0.1667, 0.4051], ["Si", 0.3333, 0.5, 0.4051], ["Si", 0.5, 0.8333, 0.4051], ["Si", 0.5, 0.3333, 0.4051], ["Si", 0.6667, 0.6667, 0.4051], ["Si", 0.8333, 0.0, 0.4051], ["Si", 0.6667, 0.1667, 0.4051], ["Si", 0.8333, 0.5, 0.4051], ["Si", 0.0, 0.8333, 0.4051], ["Si", 0.0, 0.3333, 0.4051], ["C", 1.0, 0.5, 0.3923], ["C", 0.1667, 0.8333, 0.3923], ["C", 0.0, 0.0, 0.3923], ["C", 0.1667, 0.3333, 0.3923], ["C", 0.3333, 0.6667, 0.3923], ["C", 0.3333, 0.1667, 0.3923], ["C", 0.5, 0.5, 0.3923], ["C", 0.6667, 0.8333, 0.3923], ["C", 0.5, 1.0, 0.3923], ["C", 0.6667, 0.3333, 0.3923], ["C", 0.8333, 0.6667, 0.3923], ["C", 0.8333, 0.1667, 0.3923], ["Si", 1.0, 0.5, 0.3537], ["Si", 0.1667, 0.8333, 0.3537], ["Si", 0.0, 0.0, 0.3537], ["Si", 0.1667, 0.3333, 0.3537], ["Si", 0.3333, 0.6667, 0.3537], ["Si", 0.3333, 0.1667, 0.3537], ["Si", 0.5, 0.5, 0.3537], ["Si", 0.6667, 0.8333, 0.3537], ["Si", 0.5, 1.0, 0.3537], ["Si", 0.6667, 0.3333, 0.3537], ["Si", 0.8333, 0.6667, 0.3537], ["Si", 0.8333, 0.1667, 0.3537], ["C", 0.1667, 0.6667, 0.3408], ["C", 0.3333, 0.0, 0.3408], ["C", 0.1667, 0.1667, 0.3408], ["C", 0.3333, 0.5, 0.3408], ["C", 0.5, 0.8333, 0.3408], ["C", 0.5, 0.3333, 0.3408], ["C", 0.6667, 0.6667, 0.3408], ["C", 0.8333, 0.0, 0.3408], ["C", 0.6667, 0.1667, 0.3408], ["C", 0.8333, 0.5, 0.3408], ["C", 0.0, 0.8333, 0.3408], ["C", 0.0, 0.3333, 0.3408], ["H", 0.1667, 0.6667, 0.319], ["H", 0.3333, 0.0, 0.319], ["H", 0.1667, 0.1667, 0.319], ["H", 0.3333, 0.5, 0.319], ["H", 0.5, 0.8333, 0.319], ["H", 0.5, 0.3333, 0.319], ["H", 0.6667, 0.6667, 0.319], ["H", 0.8333, 0.0, 0.319], ["H", 0.6667, 0.1667, 0.319], ["H", 0.8333, 0.5, 0.319], ["H", 0.0, 0.8333, 0.319], ["H", 0.0, 0.3333, 0.319], ["Si", 0.9988, 0.4919, 0.9979], ["Si", 0.1651, 0.8377, 0.9982], ["Si", 0.0018, 0.0038, 0.0007], ["Si", 0.1714, 0.3314, 0.0009], ["Si", 0.3354, 0.6658, 0.9993], ["Si", 0.3391, 0.1679, 0.0007], ["Si", 0.5008, 0.5068, 0.9995], ["Si", 0.669, 0.8341, 0.0011], ["Si", 0.4956, 0.9926, 0.0002], ["Si", 0.6633, 0.3316, 0.9996], ["Si", 0.8329, 0.6672, 0.0008], ["Si", 0.8308, 0.1645, 0.001], ["C", 0.165, 0.6666, 0.0097], ["C", 0.3323, 0.998, 0.0128], ["C", 0.1706, 0.1657, 0.0134], ["C", 0.3329, 0.5004, 0.0132], ["C", 0.5003, 0.8312, 0.0134], ["C", 0.5014, 0.3382, 0.0125], ["C", 0.6679, 0.6674, 0.0136], ["C", 0.8341, 0.0004, 0.0132], ["C", 0.6627, 0.164, 0.0125], ["C", 0.8342, 0.4978, 0.0115], ["C", 0.0003, 0.835, 0.0124], ["C", 0.0015, 0.3306, 0.0128], ["Si", 0.1661, 0.6666, 0.0502], ["Si", 0.3327, 0.9991, 0.0513], ["Si", 0.1675, 0.1663, 0.0516], ["Si", 0.3334, 0.5002, 0.0514], ["Si", 0.4999, 0.8328, 0.0515], ["Si", 0.5003, 0.3348, 0.0512], ["Si", 0.6665, 0.6664, 0.0516], ["Si", 0.8333, 0.9998, 0.0516], ["Si", 0.6654, 0.1659, 0.0512], ["Si", 0.8335, 0.4991, 0.0507], ["Si", 0.0005, 0.834, 0.0512], ["Si", 0.0004, 0.3331, 0.0512], ["C", 0.1667, 0.5, 0.0641], ["C", 0.3333, 0.8333, 0.0641], ["C", 0.1667, 1.0, 0.0641], ["C", 0.3333, 0.3333, 0.0641], ["C", 0.5, 0.6667, 0.0641], ["C", 0.5, 0.1667, 0.0641], ["C", 0.6667, 0.5, 0.0641], ["C", 0.8333, 0.8333, 0.0641], ["C", 0.6667, 1.0, 0.0641], ["C", 0.8333, 0.3333, 0.0641], ["C", 0.0, 0.6667, 0.0641], ["C", 0.0, 0.1667, 0.0641], ["Si", 0.1667, 0.5, 0.1028], ["Si", 0.3333, 0.8333, 0.1028], ["Si", 0.1667, 1.0, 0.1028], ["Si", 0.3333, 0.3333, 0.1028], ["Si", 0.5, 0.6667, 0.1028], ["Si", 0.5, 0.1667, 0.1028], ["Si", 0.6667, 0.5, 0.1028], ["Si", 0.8333, 0.8333, 0.1028], ["Si", 0.6667, 1.0, 0.1028], ["Si", 0.8333, 0.3333, 0.1028], ["Si", 0.0, 0.6667, 0.1028], ["Si", 0.0, 0.1667, 0.1028], ["C", 0.1667, 0.6667, 0.1156], ["C", 0.3333, 0.0, 0.1156], ["C", 0.1667, 0.1667, 0.1156], ["C", 0.3333, 0.5, 0.1156], ["C", 0.5, 0.8333, 0.1156], ["C", 0.5, 0.3333, 0.1156], ["C", 0.6667, 0.6667, 0.1156], ["C", 0.8333, 0.0, 0.1156], ["C", 0.6667, 0.1667, 0.1156], ["C", 0.8333, 0.5, 0.1156], ["C", 0.0, 0.8333, 0.1156], ["C", 0.0, 0.3333, 0.1156], ["Si", 0.1667, 0.6667, 0.1542], ["Si", 0.3333, 0.0, 0.1542], ["Si", 0.1667, 0.1667, 0.1542], ["Si", 0.3333, 0.5, 0.1542], ["Si", 0.5, 0.8333, 0.1542], ["Si", 0.5, 0.3333, 0.1542], ["Si", 0.6667, 0.6667, 0.1542], ["Si", 0.8333, 0.0, 0.1542], ["Si", 0.6667, 0.1667, 0.1542], ["Si", 0.8333, 0.5, 0.1542], ["Si", 0.0, 0.8333, 0.1542], ["Si", 0.0, 0.3333, 0.1542], ["C", 1.0, 0.5, 0.1669], ["C", 0.1667, 0.8333, 0.1669], ["C", 0.0, 0.0, 0.1669], ["C", 0.1667, 0.3333, 0.1669], ["C", 0.3333, 0.6667, 0.1669], ["C", 0.3333, 0.1667, 0.1669], ["C", 0.5, 0.5, 0.1669], ["C", 0.6667, 0.8333, 0.1669], ["C", 0.5, 1.0, 0.1669], ["C", 0.6667, 0.3333, 0.1669], ["C", 0.8333, 0.6667, 0.1669], ["C", 0.8333, 0.1667, 0.1669], ["Si", 1.0, 0.5, 0.2055], ["Si", 0.1667, 0.8333, 0.2055], ["Si", 0.0, 0.0, 0.2055], ["Si", 0.1667, 0.3333, 0.2055], ["Si", 0.3333, 0.6667, 0.2055], ["Si", 0.3333, 0.1667, 0.2055], ["Si", 0.5, 0.5, 0.2055], ["Si", 0.6667, 0.8333, 0.2055], ["Si", 0.5, 1.0, 0.2055], ["Si", 0.6667, 0.3333, 0.2055], ["Si", 0.8333, 0.6667, 0.2055], ["Si", 0.8333, 0.1667, 0.2055], ["C", 0.1667, 0.6667, 0.2184], ["C", 0.3333, 0.0, 0.2184], ["C", 0.1667, 0.1667, 0.2184], ["C", 0.3333, 0.5, 0.2184], ["C", 0.5, 0.8333, 0.2184], ["C", 0.5, 0.3333, 0.2184], ["C", 0.6667, 0.6667, 0.2184], ["C", 0.8333, 0.0, 0.2184], ["C", 0.6667, 0.1667, 0.2184], ["C", 0.8333, 0.5, 0.2184], ["C", 0.0, 0.8333, 0.2184], ["C", 0.0, 0.3333, 0.2184], ["H", 0.1667, 0.6667, 0.2402], ["H", 0.3333, 0.0, 0.2402], ["H", 0.1667, 0.1667, 0.2402], ["H", 0.3333, 0.5, 0.2402], ["H", 0.5, 0.8333, 0.2402], ["H", 0.5, 0.3333, 0.2402], ["H", 0.6667, 0.6667, 0.2402], ["H", 0.8333, 0.0, 0.2402], ["H", 0.6667, 0.1667, 0.2402], ["H", 0.8333, 0.5, 0.2402], ["H", 0.0, 0.8333, 0.2402], ["H", 0.0, 0.3333, 0.2402], ["Ge", 0.1423, 0.926, 0.9333], ["Ge", 0.0872, 0.5287, 0.8564], ["O", 0.3527, 0.7874, 0.6815], ["O", 0.0023, 0.3767, 0.6375], ["Ge", 0.9118, 0.3007, 0.9447], ["Ge", 0.6503, 0.5029, 0.6069], ["O", 0.4893, 0.0335, 0.8127], ["O", 0.5574, 0.8213, 0.8257], ["O", 0.1655, 0.8543, 0.9642], ["Ge", 0.8976, 0.2582, 0.7667], ["O", 0.9921, 0.3856, 0.8309], ["Ge", 0.3594, 0.4708, 0.8552], ["O", 0.116, 0.7037, 0.8571], ["O", 0.7055, 0.4558, 0.8821], ["O", 0.338, 0.6419, 0.7861], ["O", 0.8354, 0.3186, 0.6943], ["O", 0.7301, 0.0997, 0.8482], ["O", 0.3551, 0.6696, 0.9661], ["Ge", 0.0841, 0.1279, 0.6147], ["O", 0.8247, 0.1587, 0.9678], ["Al", 0.4241, 0.4094, 0.7262], ["O", 0.4383, 0.5049, 0.8217], ["O", 0.5396, 0.8705, 0.6393], ["O", 0.6564, 0.739, 0.6755], ["O", 0.3102, 0.0416, 0.7743], ["O", 0.1822, 0.0786, 0.6346], ["O", 0.2647, 0.5643, 0.8545], ["O", 0.9283, 0.5653, 0.6538], ["O", 0.9911, 0.9903, 0.5909], ["Ge", 0.5205, 0.6948, 0.95], ["O", 0.1457, 0.2926, 0.5947], ["O", 0.0012, 0.1068, 0.8355], ["O", 0.8089, 0.6521, 0.5936], ["O", 0.8326, 0.1616, 0.7961], ["Ge", 0.2714, 0.6194, 0.6654], ["O", 0.1965, 0.1089, 0.9252], ["O", 0.6529, 0.3242, 0.966], ["O", 0.6054, 0.4769, 0.7484], ["O", 0.8196, 0.1745, 0.5922], ["Ge", 0.8322, 0.6922, 0.9336], ["O", 0.9433, 0.1057, 0.6368], ["O", 0.2436, 0.2917, 0.8652], ["Ge", 0.5399, 0.5562, 0.6665], ["O", 0.5811, 0.055, 0.6896], ["O", 0.6693, 0.8336, 0.9675], ["Ge", 0.1052, 0.1743, 0.9457], ["O", 0.8364, 0.4, 0.7615], ["O", 0.3452, 0.5092, 0.7371], ["O", 0.138, 0.624, 0.7504], ["O", 0.5098, 0.4558, 0.6955], ["Ge", 0.5064, 0.8332, 0.6043], ["Ge", 0.4896, 0.6685, 0.8056], ["Al", 0.2387, 0.8696, 0.8732], ["O", 0.9664, 0.8582, 0.921], ["O", 0.6412, 0.7083, 0.7837], ["Al", 0.5826, 0.4928, 0.8997], ["O", 0.1872, 0.3246, 0.9677], ["O", 0.9807, 0.4355, 0.8841], ["O", 0.5011, 0.5013, 0.5919], ["O", 0.5669, 0.1949, 0.7409], ["Ge", 0.3713, 0.0997, 0.7417], ["O", 0.6635, 0.3544, 0.5939], ["O", 0.5055, 0.5334, 0.9662], ["Ge", 0.1688, 0.1268, 0.8482], ["O", 0.9231, 0.5869, 0.7117], ["O", 0.4933, 0.8021, 0.9228], ["Ge", 0.2328, 0.5303, 0.7597], ["O", 0.3253, 0.2247, 0.7315], ["O", 0.2499, 0.8699, 0.9125], ["O", 0.0104, 0.0197, 0.9671], ["O", 0.4992, 0.9857, 0.5919], ["O", 0.3749, 0.5427, 0.6563], ["O", 0.209, 0.6668, 0.6366], ["Ge", 0.4361, 0.924, 0.9327], ["Ge", 0.5484, 0.0334, 0.6493], ["O", 0.7742, 0.7791, 0.7297], ["Ge", 0.6963, 0.8373, 0.7052], ["Ge", 0.4081, 0.1319, 0.8038], ["Ge", 0.8371, 0.443, 0.9], ["O", 0.9933, 0.4623, 0.9645], ["O", 0.8869, 0.6691, 0.7656], ["Ge", 0.5014, 0.2378, 0.9439], ["O", 0.495, 0.5491, 0.8781], ["O", 0.6601, 0.6537, 0.922], ["Ge", 0.7236, 0.6686, 0.7581], ["O", 0.4958, 0.1017, 0.922], ["O", 0.0127, 0.2384, 0.9258], ["O", 0.624, 0.5049, 0.6421], ["O", 0.7855, 0.293, 0.9213], ["O", 0.5532, 0.8408, 0.7241], ["O", 0.348, 0.1628, 0.5912], ["O", 0.5641, 0.3051, 0.7945], ["Ge", 0.8689, 0.2071, 0.6259], ["O", 0.0844, 0.3537, 0.7652], ["O", 0.4783, 0.9739, 0.9671], ["Ge", 0.5475, 0.9683, 0.8403], ["Ge", 0.4435, 0.8967, 0.7079], ["O", 0.6592, 0.8347, 0.5915], ["Ge", 0.6417, 0.3415, 0.7629], ["Ge", 0.77, 0.1447, 0.7043], ["O", 0.4875, 0.3521, 0.9217], ["Ge", 0.0324, 0.5454, 0.6266], ["O", 0.8149, 0.0158, 0.694], ["O", 0.8353, 0.6761, 0.9681], ["O", 0.3537, 0.6779, 0.5924], ["Ge", 0.9565, 0.4967, 0.6842], ["O", 0.9912, 0.5251, 0.5928], ["O", 0.354, 0.1684, 0.9674], ["Al", 0.2836, 0.0221, 0.6151], ["O", 0.3261, 0.941, 0.7237], ["O", 0.292, 0.1727, 0.8203], ["O", 0.7181, 0.1813, 0.6446], ["O", 0.9087, 0.5911, 0.9219], ["Ge", 0.9622, 0.5861, 0.7459], ["O", 0.8043, 0.145, 0.7396], ["O", 0.1713, 0.9865, 0.8647], ["O", 0.1283, 0.5144, 0.6883], ["Ge", 0.8981, 0.1936, 0.8311], ["O", 0.3965, 0.0378, 0.6433], ["O", 0.1886, 0.8621, 0.5945], ["O", 0.4225, 0.9281, 0.8656]]}, "definitions": "The barrier for holes is the channel's valence edge less the insulator's, and that for electrons is the insulator's conduction edge less the channel's. By our own rule, the glass's valence edge passes over one filled level for every 20 anions, which in oxides usually puts it 0.2 to 0.7 eV under the highest, and with nitrogen can put it further. Its conduction edge passes over up to as many empty levels that are spread over fewer than ten atoms.", "notes_on_the_results": {"known_limit": "Against 12 measured cases on GaN and SiC, ten of this method's conduction edges were within about 0.8 eV, as often high as low. MgO's was about 3 eV too low, and that of an oxide of Al and Ti 1.5 eV too high. So a change in the barrier for electrons between insulators was no better than predicting none. "}, "run_times": ["r²SCAN and HSE06 on the channel's crystal (8 atoms): 8 s on 16 vCPUs (Intel Xeon).", "melt, quench and vibrations of the glass with PET-MAD, 6 runs (115 atoms): 907 to 3,920 s each on 4 vCPUs (AMD EPYC, Intel Xeon).", "r²SCAN relaxation of the glass in the DFT code, 6 runs (115 atoms): 128 to 476 s each on 16 vCPUs (AMD EPYC, Intel Xeon).", "levels of the glass in the DFT code, once with HSE06 and twice with dielectric-dependent PBE0, 6 runs (115 atoms): 392 to 1,211 s each on 16 vCPUs (AMD EPYC).", "melt and quench of the insulator on the channel with PET-MAD, 10 runs (289 atoms): 684 to 1,157 s each on 16 vCPUs (AMD EPYC, Intel Xeon).", "r²SCAN relaxation of the stack in the DFT code, 10 runs (385 atoms): 258 to 454 s each on 16 vCPUs (AMD EPYC, Intel Xeon)."]}